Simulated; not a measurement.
{"formula": "NbMnRhGa", "space_group": "F-43m", "property": "plasma frequency and Fermi velocity", "method": {"name": "r²SCAN", "program": "The DFT code and BoltzTraP2 26.3.1", "known_error": "In our tests on 28 metals, its plasma frequencies missed the measured ones by 13% in the median and were mostly too high, most of all in the magnets Fe and FeSn, at 1.7 and 2.6 times the measured."}, "notes": ["BoltzTraP2 interpolated the bands from 1056 irreducible k-points. The sums over the Fermi surface are at 300 K, without spin–orbit coupling, averaged over magnetic domains. The plasma frequency is Drude's, unscreened. All electrons are taken to have one mean free path λ, which isn't calculated. Correlations that make electrons heavier are left out.", "These are the figures of the magnetic order that is given, and can change much with that order.", "The remaining notes are on the crystal's structure and ground state.", "r²SCAN can give a metal moments that are too large, or that the real one lacks, and can choose the wrong order."], "caution": "The crystal's structure or ground state is in some doubt; see the notes after the results.", "structure": {"cell": {"a": 6.185}, "sites": [["Nb", "4a", 0, 0, 0], ["Mn", "4c", 0.25, 0.25, 0.25], ["Rh", "4d", 0.75, 0.75, 0.75], ["Ga", "4b", 0.5, 0.5, 0.5]], "relaxed_in": "r²SCAN", "starting_structure": "a calculated one from the Open Quantum Materials Database"}, "values": {"plasma_frequency_eV": 2.51, "rms_fermi_velocity_1e5_m_per_s": 2.38, "resistivity_times_mean_free_path_1e-16_ohm_m2": 20.3}, "ground_state": {"method": "r²SCAN", "program": "dft", "energy_above_hull_meV_per_atom": 149, "magnetic_order": "antiferromagnetic"}, "notes_on_the_results": {"notes": ["On their own k-mesh, these sums have 0.63 states per eV and atom at the Fermi level.", "The remaining notes are on the crystal's structure and ground state.", "In its magnetic order, a distortion strains the crystal by up to 0.4%, which is averaged out in the structure that is given."]}, "run_times": {"this_property": ["r²SCAN single point with band energies, 8 runs (8 atoms, 720 k-points, spin-polarised): from 28 s (bands at 75 k-points) to 73 s (bands at 528 k-points) on 16 vCPUs (Intel Xeon), summing to 6.6 min.", "BoltzTraP2, band interpolation and Boltzmann transport, 4 runs (8 atoms, 16 bands): from 4 s (75 irreducible k-points) to 11 s (1,056 irreducible k-points) on 4 vCPUs (AMD EPYC), summing to 26 s.", "Together these used 1.8 vCPU-hours."]}}